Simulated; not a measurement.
{"formula": "FeRhAs4", "space_group": "P2/m", "property": "orbital make-up of the electronic states", "method": {"name": "r²SCAN, with Löwdin's projections of the states", "program": "our DFT code", "known_error": "In our tests on 61 crystals, our DFT code and VASP agreed within 0.05 eV on a centre and 1 point on a share nine times in ten, but another choice of orbitals often changes a share by 10 to 60% of itself, and typically moves a centre by 0.1 eV, or by 0.3 for an early metal's d and 0.7 for a metal's p."}, "notes": ["Our DFT code projects the states on free atoms' orbitals, made orthogonal by Löwdin's method, and our own script averages over energy, so counts and shares are approximate.", "A shell's centre is the mean energy of the middle 80% of its filled states, over all its element's atoms, and its marks are the means around their 10% and 90% points. Its count includes its share of the bonds, so a formally empty shell has one too.", "Energies are from the Fermi level, and states are counted down to −12 eV, or −17 for As 4s and As 4p. A shell may have gaps between its marks, so its centre is a mean and needn't be a level. Weight in a distant band can pull a mark far out, and the centre too.", "Densities of states are of both spins, and are converged to about 5%, except beside narrow peaks and in dips. Those at the Fermi level are averaged over about 0.1 eV, so beside a steep edge they take in its tail.", "The rest of the states lies in shells that aren't named, such as most elements' outer s, or in no orbital, as between the atoms. Most metals' empty p shells aren't projected on, so their neighbours' counts and shares take in part of that weight.", "The remaining notes are on the crystal's structure and ground state.", "r²SCAN puts the magnetic metals Cr, Fe and Co too low in energy beside many of their compounds, so one that has been made can seem unstable, most of all where that element is among its competing phases.", "r²SCAN can give a metal moments that are too large, or that the real one lacks, and can choose the wrong order."], "caution": "The crystal's structure or ground state is in some doubt; see the notes after the results.", "structure": {"cell": {"a": 5.274, "b": 3.066, "c": 6.057, "beta": 89.9}, "sites": [["Fe", "1a", 0, 0, 0], ["Rh", "1h", 0.5, 0.5, 0.5], ["As", "2m", 0.1677, 0, 0.6419], ["As", "2n", 0.3133, 0.5, 0.1257]], "relaxed_in": "r²SCAN", "starting_structure": "a calculated one, made by putting other elements into a structure from the Materials Project or the Crystallography Open Database and relaxing it with the learned potential PET-OMat"}, "values": {"filled_shells": {"Fe 3d": {"electrons_per_atom": 7.0, "centre_eV": -1.95, "lower_mark_eV": -4.2, "upper_mark_eV": -0.6}, "Rh 4d": {"electrons_per_atom": 8.2, "centre_eV": -3.21, "lower_mark_eV": -5.5, "upper_mark_eV": -1.4}, "As 4s": {"electrons_per_atom": 1.7, "centre_eV": -11.26, "lower_mark_eV": -13.5, "upper_mark_eV": -6.4}, "As 4p": {"electrons_per_atom": 3.4, "centre_eV": -3.78, "lower_mark_eV": -7.7, "upper_mark_eV": -1.2}}, "states_at_the_fermi_level_per_eV_per_atom": 0.28, "mean_states_per_eV_per_atom_in_ranges_from_the_fermi_level": {"−1.5 to 0 eV": 0.6, "−0.3 to 0 eV": 0.32, "0 to 0.3 eV": 0.24, "0 to 1.5 eV": 0.32}, "shares_at_the_fermi_level_percent": {"Rh 4d": 44, "As 4p": 33, "Fe 3d": 17, "As 4s": 3, "the rest": 3}, "states_at_the_fermi_level_per_eV_per_atom_of_its_element": {"Fe 3d": 0.29, "Rh 4d": 0.73, "As 4s": 0.012, "As 4p": 0.13}}, "ground_state": {"method": "r²SCAN", "program": "our DFT code", "energy_above_hull_meV_per_atom": 31, "magnetic_order": "antiferromagnetic"}, "notes_on_the_results": {"notes": ["Within 1.5 eV of the Fermi level the density of states, per eV and atom and averaged over about 0.1 eV, is highest (0.97) at the lower end of that range. Within 1.5 eV of the Fermi level it is lowest (0.15) at +0.55 eV.", "The remaining notes are on the crystal's structure and ground state.", "In its magnetic order, a distortion shifts atoms by up to 0.04 Å, which is averaged out in the structure that is given."]}, "run_times": {"this_property": ["Our DFT code, r²SCAN single point with density of states (24 atoms, 112 k-points, 832-point k-mesh for the density of states, spin-polarised): 6.7 min on 16 vCPUs (AMD EPYC)."]}}